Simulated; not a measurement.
{"material": "amorphous B₀.₇Dy₀.₃O₁.₅ on Si", "family": "amorphous insulators on silicon, germanium and other cubic channels", "design": {"channel": "Si", "host": "B", "guest": "Dy", "share": 0.3, "nitrogen": 0}, "what": "one cell of amorphous B₀.₇Dy₀.₃O₁.₅", "formula": "Dy15B35O75", "method": "Quenched from the melt with the learned potential PET-MAD, which also gave the vibrations, and relaxed with its cell in r²SCAN (our DFT code). The gap with vibrations is from one snapshot, so its difference from the gap at rest is noisy. A gap is at Γ. It passes over one filled level for every 20 anions, and up to as many empty ones that are spread over fewer than ten atoms. The optical permittivity is from r²SCAN in VASP.", "check_against_measurements": {"summary": "This method failed its check, against internal photoemission from one group on 12 channels and photoemission from seven groups on silicon. Between channels, a change in the insulator's conduction edge over the channel's valence edge was 0.68 eV off (root mean square), where 0.5 was allowed and predicting no change gives 0.70. A change of insulator was 0.69 eV off for electrons, against 0.64, and 0.87 for holes, against 0.92. Without silica, both were about twice as far off as predicting no change. Against internal photoemission, the conduction edges of insulators other than silica lay 0.5 eV too low on silicon, on average, and 0.5 eV too high on germanium. Barriers for holes were 0.7 eV too high on average, and Al₂O₃'s and HfO₂'s on silicon 0.9 to 2.3 eV too high. Nine of the alloy channels weren't compared, SiGe among them. The channel's gap, which the barrier for electrons subtracts, is unchecked, as are the density, the permittivity and the bonds.", "properties": {}}, "known_limit": "Where our DFT code holds a lanthanide's 4f shell in the core, it uses pslibrary's PAW files with an added f projector. That projector was set by agreement with VASP, so a repeat in VASP isn't wholly independent.", "caveats": ["The learned potential treated Dy as Y. DFT has Dy with its 4f shell in the core, so the edges leave out any 4f levels.", "By our own rule, a cell is partly crystallised if its cations' strongest Bragg peak is over half a perfect crystal's. Glassy ones have 0.15 to 0.4 of it, and some lie between.", "The hybrid's gaps of these glasses can miss those of real films by about 2 eV either way. Silica's is 9.9 eV against a measured 8.9 (Afanas'ev and Stesmans, 2000)."], "quench_ps": 14.4, "partly_crystallised": false, "density_g_cm3": 4.299, "optical_permittivity_zz": 2.675, "gap_ev": {"r2scan": 5.179, "hse06": 6.329, "dielectric_dependent_pbe0": 8.301, "dielectric_dependent_pbe0_with_vibrations": 7.899}, "cations": {"B": {"anions_around": 3.057, "median_bond_angstrom": 1.378}, "Dy": {"anions_around": 7.133, "median_bond_angstrom": 2.326}}, "largest_force_left_ev_angstrom": 0.241, "structure_from_learned_potential": {"lattice_angstrom": [[11.828, 0.0, 0.0], [0.0, 11.828, 0.0], [0.0, 0.0, 11.828]], "sites_fractional": [["B", 0.212, 0.7599, 0.0735], ["O", 0.2494, 0.2963, 0.5724], ["O", 0.4249, 0.1967, 0.5446], ["O", 0.0581, 0.2593, 0.5093], ["B", 0.7668, 0.5202, 0.378], ["O", 0.1012, 0.8313, 0.4204], ["O", 0.0228, 0.27, 0.9602], ["B", 0.0224, 0.831, 0.3402], ["O", 0.6383, 0.9121, 0.781], ["Dy", 0.2445, 0.8842, 0.8375], ["B", 0.7827, 0.9088, 0.1254], ["O", 0.1084, 0.6935, 0.0696], ["O", 0.6487, 0.1307, 0.1818], ["B", 0.6509, 0.0345, 0.2396], ["O", 0.0616, 0.869, 0.8497], ["Dy", 0.1911, 0.0074, 0.3479], ["O", 0.8096, 0.0962, 0.8849], ["O", 0.9356, 0.9924, 0.4786], ["O", 0.2094, 0.5474, 0.722], ["O", 0.16, 0.1236, 0.171], ["O", 0.0609, 0.1633, 0.3329], ["B", 0.1566, 0.3249, 0.4979], ["O", 0.8106, 0.9558, 0.6268], ["Dy", 0.4586, 0.9982, 0.4561], ["O", 0.1925, 0.748, 0.6946], ["B", 0.5921, 0.8676, 0.0434], ["O", 0.3485, 0.1833, 0.1383], ["O", 0.2814, 0.6144, 0.4277], ["Dy", 0.2917, 0.4616, 0.2967], ["O", 0.0527, 0.9024, 0.2457], ["B", 0.3032, 0.1125, 0.8103], ["B", 0.0063, 0.24, 0.4018], ["O", 0.5876, 0.9961, 0.3273], ["B", 0.9236, 0.96, 0.5861], ["B", 0.8187, 0.1983, 0.9263], ["O", 0.451, 0.5852, 0.3318], ["Dy", 0.7155, 0.081, 0.7288], ["B", 0.0593, 0.5282, 0.7406], ["O", 0.7388, 0.4473, 0.2852], ["O", 0.9116, 0.2954, 0.3789], ["B", 0.31, 0.201, 0.551], ["B", 0.1358, 0.2863, 0.9339], ["B", 0.3952, 0.4696, 0.0154], ["O", 0.3216, 0.9282, 0.634], ["O", 0.8955, 0.7975, 0.7744], ["B", 0.3985, 0.6069, 0.8599], ["O", 0.6627, 0.4863, 0.919], ["B", 0.5776, 0.9702, 0.8614], ["O", 0.8983, 0.887, 0.1133], ["B", 0.6967, 0.4853, 0.1793], ["O", 0.4376, 0.7098, 0.497], ["O", 0.3933, 0.4686, 0.1286], ["O", 0.4132, 0.5857, 0.9737], ["O", 0.3257, 0.0466, 0.8998], ["Dy", 0.477, 0.6473, 0.1561], ["O", 0.0075, 0.9285, 0.6622], ["B", 0.6582, 0.1741, 0.4797], ["O", 0.2416, 0.8473, 0.0163], ["B", 0.3943, 0.6334, 0.4173], ["O", 0.5624, 0.0838, 0.8459], ["O", 0.8508, 0.2194, 0.0417], ["O", 0.2696, 0.691, 0.1535], ["B", 0.5457, 0.7421, 0.5359], ["O", 0.0161, 0.4687, 0.6594], ["B", 0.3617, 0.1936, 0.2625], ["O", 0.2207, 0.0688, 0.7331], ["B", 0.9619, 0.2508, 0.0534], ["B", 0.2361, 0.1795, 0.1033], ["O", 0.6403, 0.5774, 0.1598], ["O", 0.4831, 0.3702, 0.6356], ["O", 0.1513, 0.5216, 0.1882], ["O", 0.605, 0.6648, 0.5962], ["O", 0.2163, 0.2323, 0.004], ["O", 0.7708, 0.4177, 0.7096], ["O", 0.6043, 0.2755, 0.5052], ["O", 0.3589, 0.2094, 0.789], ["O", 0.7114, 0.8796, 0.0424], ["O", 0.9242, 0.7749, 0.331], ["O", 0.318, 0.6888, 0.83], ["O", 0.8133, 0.6189, 0.9702], ["O", 0.9642, 0.0661, 0.1771], ["Dy", 0.959, 0.7146, 0.9356], ["B", 0.66, 0.3938, 0.9922], ["O", 0.3842, 0.386, 0.9394], ["Dy", 0.4519, 0.2015, 0.9602], ["Dy", 0.7318, 0.7836, 0.6821], ["Dy", 0.7494, 0.9576, 0.4405], ["O", 0.8209, 0.2318, 0.6751], ["O", 0.7148, 0.3983, 0.1008], ["O", 0.5799, 0.8513, 0.524], ["Dy", 0.2449, 0.7744, 0.5173], ["Dy", 0.8905, 0.3737, 0.5609], ["O", 0.3651, 0.295, 0.3081], ["O", 0.3563, 0.0946, 0.3201], ["O", 0.168, 0.3994, 0.4188], ["O", 0.0331, 0.5875, 0.8306], ["O", 0.9993, 0.2588, 0.1637], ["O", 0.7359, 0.1627, 0.3979], ["O", 0.444, 0.544, 0.7785], ["O", 0.8011, 0.7738, 0.4893], ["O", 0.6307, 0.0805, 0.5451], ["B", 0.9712, 0.9531, 0.1768], ["B", 0.1698, 0.6191, 0.1447], ["O", 0.6996, 0.6405, 0.8039], ["O", 0.166, 0.3439, 0.8446], ["Dy", 0.6111, 0.5089, 0.7], ["O", 0.2582, 0.094, 0.5354], ["B", 0.2367, 0.6567, 0.745], ["O", 0.7495, 0.9591, 0.2261], ["B", 0.8422, 0.721, 0.3979], ["B", 0.5047, 0.2862, 0.5638], ["B", 0.7977, 0.3153, 0.7538], ["B", 0.7303, 0.5851, 0.9027], ["O", 0.5341, 0.9174, 0.9554], ["O", 0.8027, 0.2986, 0.8677], ["O", 0.768, 0.4818, 0.4832], ["O", 0.8017, 0.6258, 0.3466], ["O", 0.5997, 0.302, 0.9704], ["B", 0.9871, 0.867, 0.7608], ["O", 0.5378, 0.8114, 0.1227], ["Dy", 0.3181, 0.3912, 0.756], ["O", 0.3179, 0.8968, 0.4052], ["B", 0.0442, 0.1552, 0.2091], ["B", 0.2656, 0.0253, 0.6345], ["Dy", 0.7816, 0.2537, 0.2321]]}, "structure_after_r2scan": {"lattice_angstrom": [[12.179, -0.369, -0.577], [-0.369, 11.634, -0.381], [-0.577, -0.381, 10.999]], "sites_fractional": [["B", 0.2188, 0.7444, 0.0955], ["O", 0.25, 0.2856, 0.5899], ["O", 0.4147, 0.1906, 0.5475], ["O", 0.0647, 0.2163, 0.4988], ["B", 0.8183, 0.5021, 0.3718], ["O", 0.0975, 0.832, 0.3708], ["O", 0.0557, 0.3595, 0.9783], ["B", 0.0007, 0.8397, 0.3026], ["O", 0.6267, 0.9111, 0.7845], ["Dy", 0.2628, 0.8751, 0.872], ["B", 0.7411, 0.9454, 0.1162], ["O", 0.124, 0.6695, 0.0493], ["O", 0.5961, 0.1492, 0.1658], ["B", 0.6211, 0.0608, 0.2342], ["O", 0.0821, 0.8482, 0.8616], ["Dy", 0.2101, 0.9613, 0.2563], ["O", 0.7835, 0.1715, 0.9603], ["O", 0.9035, 0.0521, 0.5314], ["O", 0.2177, 0.5388, 0.6895], ["O", 0.1682, 0.0939, 0.1151], ["O", 0.0959, 0.1193, 0.3053], ["B", 0.1369, 0.3248, 0.5286], ["O", 0.8001, 0.9801, 0.6775], ["Dy", 0.4471, 0.9988, 0.4555], ["O", 0.2044, 0.7471, 0.6895], ["B", 0.5405, 0.8523, 0.0379], ["O", 0.3391, 0.2085, 0.134], ["O", 0.2706, 0.6081, 0.443], ["Dy", 0.269, 0.4418, 0.3165], ["O", 0.015, 0.903, 0.1979], ["B", 0.3095, 0.103, 0.8334], ["B", 0.0307, 0.1819, 0.3777], ["O", 0.5773, 0.0091, 0.3239], ["B", 0.9051, 1.0, 0.6372], ["B", 0.8387, 0.2744, 0.9646], ["O", 0.4421, 0.5682, 0.3774], ["Dy", 0.6937, 0.107, 0.7762], ["B", 0.1065, 0.489, 0.691], ["O", 0.7612, 0.4341, 0.266], ["O", 0.9278, 0.211, 0.3363], ["B", 0.3013, 0.192, 0.5555], ["B", 0.1583, 0.337, 0.9414], ["B", 0.4002, 0.462, 0.036], ["O", 0.3434, 0.9271, 0.6203], ["O", 0.909, 0.7846, 0.7684], ["B", 0.3961, 0.6055, 0.878], ["O", 0.66, 0.497, 0.9104], ["B", 0.5528, 0.9463, 0.8598], ["O", 0.8414, 0.9187, 0.0854], ["B", 0.6845, 0.4667, 0.1729], ["O", 0.4243, 0.7219, 0.5306], ["O", 0.3773, 0.463, 0.1516], ["O", 0.4106, 0.5799, 0.9981], ["O", 0.3304, 0.0548, 0.9417], ["Dy", 0.4751, 0.6339, 0.2006], ["O", 0.9957, 0.9575, 0.7013], ["B", 0.647, 0.1946, 0.4915], ["O", 0.2424, 0.8523, 0.0746], ["B", 0.3824, 0.6275, 0.4516], ["O", 0.546, 0.0621, 0.8765], ["O", 0.9018, 0.3094, 0.0797], ["O", 0.2693, 0.672, 0.1767], ["B", 0.5387, 0.7528, 0.545], ["O", 0.0794, 0.3835, 0.6277], ["B", 0.3551, 0.1962, 0.2659], ["O", 0.2356, 0.0324, 0.7471], ["B", 0.0164, 0.3148, 0.077], ["B", 0.2373, 0.1762, 0.0693], ["O", 0.6263, 0.5573, 0.1757], ["O", 0.4687, 0.3857, 0.6178], ["O", 0.138, 0.5017, 0.1812], ["O", 0.6045, 0.6724, 0.5913], ["O", 0.202, 0.233, 0.9706], ["O", 0.7546, 0.4285, 0.6966], ["O", 0.5795, 0.2841, 0.4896], ["O", 0.3659, 0.1962, 0.8024], ["O", 0.6493, 0.9004, 0.0488], ["O", 0.8982, 0.8005, 0.3221], ["O", 0.3097, 0.6773, 0.8486], ["O", 0.8411, 0.6014, 0.9736], ["O", 0.9694, 0.0815, 0.1204], ["Dy", 0.9836, 0.6581, 0.8888], ["B", 0.6469, 0.3876, 0.9507], ["O", 0.4255, 0.3759, 0.9605], ["Dy", 0.4822, 0.1999, 0.9927], ["Dy", 0.7354, 0.795, 0.6929], ["Dy", 0.7339, 0.9791, 0.4596], ["O", 0.8102, 0.2371, 0.6979], ["O", 0.6714, 0.3748, 0.0783], ["O", 0.5771, 0.8601, 0.52], ["Dy", 0.2359, 0.782, 0.4968], ["Dy", 0.8976, 0.2822, 0.5331], ["O", 0.3627, 0.2904, 0.3396], ["O", 0.3551, 0.0858, 0.3002], ["O", 0.1543, 0.3829, 0.4297], ["O", 0.0358, 0.5478, 0.7512], ["O", 0.0792, 0.2639, 0.1632], ["O", 0.7338, 0.1922, 0.4216], ["O", 0.4444, 0.5536, 0.7887], ["O", 0.793, 0.7958, 0.4895], ["O", 0.6257, 0.102, 0.5622], ["B", 0.9417, 0.9703, 0.134], ["B", 0.1713, 0.5953, 0.1392], ["O", 0.7082, 0.6596, 0.8188], ["O", 0.2081, 0.4093, 0.874], ["Dy", 0.6034, 0.5173, 0.7008], ["O", 0.2519, 0.0804, 0.5384], ["B", 0.2408, 0.6521, 0.736], ["O", 0.7348, 0.0232, 0.2182], ["B", 0.8382, 0.7348, 0.4006], ["B", 0.4852, 0.2915, 0.5482], ["B", 0.7978, 0.3435, 0.7572], ["B", 0.7432, 0.5902, 0.9091], ["O", 0.4849, 0.8708, 0.9226], ["O", 0.8348, 0.3559, 0.8818], ["O", 0.8656, 0.443, 0.457], ["O", 0.8204, 0.62, 0.3666], ["O", 0.6067, 0.295, 0.8774], ["B", 0.996, 0.8668, 0.7771], ["O", 0.4975, 0.7977, 0.1237], ["Dy", 0.3419, 0.3789, 0.7628], ["O", 0.3247, 0.8734, 0.3693], ["B", 0.0738, 0.1417, 0.1741], ["B", 0.2771, 0.0126, 0.6348], ["Dy", 0.7834, 0.2348, 0.2098]]}, "run_times": ["r²SCAN and HSE06 on the channel's crystal in our DFT code (8 atoms): 26 s on 16 vCPUs (Intel Xeon).", "melt, quench and vibrations of the glass with PET-MAD, 6 runs (125 atoms): 1,876 to 4,051 s each on 4 vCPUs (AMD EPYC, Intel Xeon).", "r²SCAN relaxation of the glass in our DFT code, 6 runs (125 atoms): 214 to 1,326 s each on 16 vCPUs (AMD EPYC, Intel Xeon).", "levels of the glass in our DFT code, once with HSE06 and twice with dielectric-dependent PBE0, 6 runs (125 atoms): 291 to 507 s each on 16 vCPUs (AMD EPYC, Intel Xeon).", "melt and quench of the insulator on the channel with PET-MAD, 10 runs (229 atoms): 967 to 2,724 s each on 16 vCPUs (AMD EPYC, Intel Xeon).", "r²SCAN relaxation of the stack in our DFT code, 10 runs (229 atoms): 106 to 432 s each on 16 vCPUs (AMD EPYC, Intel Xeon)."]}